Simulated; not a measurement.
{"title": "On α-AlF₃(01-12) at its fivefold site, one Al atom takes 1 NH₃", "sort": "ligand addition", "process": "A model of a step in thermal atomic layer etching. Materials and reagents are varied systematically, so this pair needn't be a known or workable etch.", "surface": "α-AlF₃(01-12) at its fivefold site. The reacting atom is one of the top Al atoms, chosen for its low coordination. It starts with 5 F as neighbours, of which no F is terminal.", "notation": "Each energy is that of its equation's right side less the left, so it's negative where energy is released. What isn't in square brackets is a gas.", "series": [{"series": "On fluorides and fluorinated surfaces, a metal atom takes 1 NH₃", "what_changes": "the surface", "here": "α-AlF₃(01-12) at its fivefold site"}, {"series": "On surfaces of AlF₃, a metal atom takes 1 NH₃", "what_changes": "the face or the site", "here": "α-AlF₃(01-12) at its fivefold site"}, {"series": "On the fivefold site of the (01-12) face of a trifluoride of corner-sharing octahedra, a metal atom takes 1 NH₃", "what_changes": "the compound", "here": "AlF₃"}, {"series": "On α-AlF₃(01-12) at its fivefold site, one Al atom takes 1 of a neutral base", "what_changes": "the ligand", "here": "NH₃"}, {"series": "On α-AlF₃(01-12) at its fivefold site, one Al atom takes one NH₃ after another", "what_changes": "their number", "here": 1}], "method": {"slab": "The slab was cut from the crystal, at r²SCAN+rVV10's lattice, as a stoichiometric and nonpolar one whose ending the learned potential PET-MAD chose. Both its sides were relaxed in r²SCAN+rVV10 before its lowest atoms were held. For this record DFT relaxed all but the 56 held atoms of the slab's 192 (Al₄₈F₁₄₄), in a periodic cell of 13.87 by 13.87 Å at 88° (1.92 nm²) that is 30 Å high.", "dft": "Plane-wave PAW DFT in our DFT code, with a cutoff of 570 eV (around which the plane waves fade out), the Γ point alone, Gaussian smearing of 0.02 eV and a dipole correction. Each gas is one molecule in a box, at the same cutoff. Structures were converged on r²SCAN+rVV10's own forces, to 0.03 eV/Å unless a doubt says otherwise, by our optimiser, in which a learned potential only chooses the next point. Each energy is then a single point with a search for lower electronic states, magnetic ones included. The values in HSE06-D3(BJ), rev-vdW-DF2, RPBE and ωB97M-V are such single points on r²SCAN+rVV10's structures, and not those methods' own minima or saddles. RPBE has no dispersion term, so can put a state that dispersion binds, as it does a large adsorbed molecule, far too high.", "search": "Each changed surface was searched with the potential PET-MAD-S 1.6, learned from r²SCAN without spin, with D3(BJ) added, in 144 to 576 relaxations from random starts, short hot dynamics, ligands placed anew and hops of anions. Only forms in which every ligand is whole and bonded to the reacting atom, and no other metal atom has moved by over 1.6 Å, were counted. Those counts include a deeper search, from new starts and with more moves of anions, for the surface without its Al atom and 3 F. The vacancy was also searched without the limit on moves. More starts were then made from these states' forms and their relatives' (with other ligands, or more or fewer, on this slab or a like one), and most were first relaxed and ranked with a second learned potential. Such a start led DFT to the given form of [the surface without its Al atom and 3 F, with its other metal atoms free to change sites]. This record's counts and times leave out that ranking, and the starts that weren't kept. Molecules' shapes and spins were searched with the learned potential OrbMol-v2. DFT relaxed the lowest one or few of each, and its own lowest is given. A lower form may exist.", "crystal": "The bulk crystal is AlF₃ in the space group R-3c, relaxed in r²SCAN+rVV10, with a 5×5×5 mesh of k-points."}, "known_errors": ["This sort of step hasn't been checked against measurements on surfaces.", "A search with twice the effort and another seed led DFT to a form of one of the changed surfaces over 0.1 eV lower in 11 of 46 repeated cases (by up to 1.33 eV). Those repeats were made without any deeper search. On halides, slabs with 1.5 to 2.1 times the atoms changed 12 cases' energies by 0.076 eV on average (2.1% of their mean size), and by at most 0.22. VASP, on the same structures and where it found the same total moments, changed 26 cases' energies by 0.035 eV on average (1.3% of their mean size), and by at most 0.18. A finer k-mesh changed 24 cases' energies by 0.007 eV on average (0.2% of their mean size), and by at most 0.08.", "With two or more ligands on the atom, one search alone can miss a far lower form. ", "Molecules and crystals passed our check of the changes between like cases, against measured or tabulated enthalpies, which include the vibrations that these energies lack. r²SCAN+rVV10's mean errors, with their shares of the enthalpies' mean size, were 0.17 eV (5%) for 19 sublimations of halides, 0.10 eV (9%) for 13 gaseous dimers and adducts, 0.31 eV (33%) for 9 gas reactions that each exchange two to four F for Cl (half of it from InF₃ alone) and 0.33 eV (35%) for 4 reactions that form gaseous acetylacetonates. In the first two groups its values mostly lie above the enthalpies. On r²SCAN+rVV10's structures the four shares were 4, 8, 50 and 52% in HSE06-D3(BJ); 11, 10, 39 and 46% in rev-vdW-DF2; 43, 42, 41 and 53% in RPBE; 4, 5, 35 and 24% in ωB97M-V.", "Energies are electronic ones, extrapolated to no smearing, with no zero-point, thermal or entropy terms and no spin–orbit coupling. They hold for this slab and coverage, and the slab's size wasn't varied for this case.", "These are differences between minima. No barrier was calculated, nor any decomposition of the ligands, and each gas is the one written molecule, though some would condense or form larger ones."], "values": [{"quantity": "energy to take up the last ligand", "definition": "[the starting surface] + NH₃ → [the surface with 1 NH₃ on its Al atom]", "eV": {"r²SCAN+rVV10": -2.5, "HSE06-D3(BJ)": -2.4, "rev-vdW-DF2": -2.29, "RPBE": -1.69, "ωB97M-V": -2.42}, "agreement": "The 4 methods with dispersion agree on the sign, and span 0.21 eV, or 8% of r²SCAN+rVV10's value. RPBE, without dispersion, has the same sign as r²SCAN+rVV10."}, {"quantity": "energy for the atom to leave with its ligands", "definition": "[the surface with 1 NH₃ on its Al atom] → [the surface without its Al atom and 3 F] + AlF₃(NH₃)", "eV": {"r²SCAN+rVV10": 6.32, "HSE06-D3(BJ)": 5.81, "rev-vdW-DF2": 5.35, "RPBE": 3.44, "ωB97M-V": 6.09}, "agreement": "The 4 methods with dispersion agree on the sign, and span 0.97 eV, or 15% of r²SCAN+rVV10's value. RPBE, without dispersion, has the same sign as r²SCAN+rVV10."}, {"quantity": "energy for the atom to leave as its plain halide", "definition": "[the starting surface] → [the surface without its Al atom and 3 F] + AlF₃", "eV": {"r²SCAN+rVV10": 5.7, "HSE06-D3(BJ)": 5.23, "rev-vdW-DF2": 4.76, "RPBE": 3.24, "ωB97M-V": 5.46}, "agreement": "The 4 methods with dispersion agree on the sign, and span 0.94 eV, or 16% of r²SCAN+rVV10's value. RPBE, without dispersion, has the same sign as r²SCAN+rVV10."}, {"quantity": "energy of the whole removal from this site", "definition": "[the starting surface] + NH₃ → [the surface without its Al atom and 3 F] + AlF₃(NH₃)", "eV": {"r²SCAN+rVV10": 3.82, "HSE06-D3(BJ)": 3.41, "rev-vdW-DF2": 3.06, "RPBE": 1.74, "ωB97M-V": 3.67}, "agreement": "The 4 methods with dispersion agree on the sign, and span 0.76 eV, or 20% of r²SCAN+rVV10's value. RPBE, without dispersion, has the same sign as r²SCAN+rVV10."}, {"quantity": "energy of the vacancy's healing", "definition": "[the surface without its Al atom and 3 F] → [the surface without its Al atom and 3 F, with its other metal atoms free to change sites]", "eV": {"r²SCAN+rVV10": -0.71, "HSE06-D3(BJ)": -0.54, "rev-vdW-DF2": -0.72, "RPBE": -0.78, "ωB97M-V": -0.74}, "agreement": "The 4 methods with dispersion agree on the sign, and span 0.20 eV, or 28% of r²SCAN+rVV10's value. RPBE, without dispersion, has the same sign as r²SCAN+rVV10."}, {"quantity": "energy of the whole removal from the bulk crystal", "definition": "[one Al atom's share of the bulk crystal] + NH₃ → AlF₃(NH₃)", "eV": {"r²SCAN+rVV10": 1.56, "HSE06-D3(BJ)": 1.32, "rev-vdW-DF2": 1.13, "RPBE": 0.32, "ωB97M-V": 1.46}, "agreement": "The 4 methods with dispersion agree on the sign, and span 0.43 eV, or 28% of r²SCAN+rVV10's value. RPBE, without dispersion, has the same sign as r²SCAN+rVV10."}], "notes": ["The energies of leaving and removal are to the vacancy at the atom's own site. Adding the energy of healing gives them once its neighbours have moved."], "states": {"about": "All of these are r²SCAN+rVV10's, unless a key names another method. An atom's number is its place in the cell, and a bonded neighbour is any atom within about 1.3 times the sum of the covalent radii. A slab's gap and edges are those of the whole thin slab at its k-points, surface states and underside included, so they aren't the material's own. Where a molecule has no bound empty level, its LUMO is a state of its box. The dipole is the whole cell's, and is positive where its positive end is on top. Numbers differ from state to state. Positions are those of the reacting atom, its ligands and their bonded neighbours, or of the atoms around a vacancy, with the vacuum along +z.", "each": [{"state": "the starting surface", "formula": "Al₄₈F₁₄₄", "bonded_neighbours_Å": {"Al16": "F102 1.73, F103 1.75, F101 1.76, F100 1.76, F104 1.76"}, "bonds_that_tie_it_to_the_surface_Å": {"Al16": [1.73, 1.75, 1.76, 1.76, 1.76]}, "bader_charges_e": {"Al16": 2.66}, "gap_eV": {"r²SCAN+rVV10": 6.76, "HSE06-D3(BJ)": 8.2}, "band_edges_from_the_vacuum_eV": {"r²SCAN+rVV10": {"highest_filled": -10.18, "lowest_empty": -3.42}, "HSE06-D3(BJ)": {"highest_filled": -11.37, "lowest_empty": -3.17}}, "dipole_e_Å": 0.0, "positions_Å": "Al16 10.92 3.88 14.53; F100 12.66 4.09 14.42; F101 10.80 5.52 15.13; F102 10.51 4.20 12.88; F103 9.29 3.56 15.10; F104 11.20 2.14 14.41"}, {"state": "the surface with 1 NH₃ on its Al atom", "formula": "Al₄₈NH₃F₁₄₄", "other_starts_relaxed_by_dft_lie_higher_by_eV": [0.0], "bonded_neighbours_Å": {"Al16": "F103 1.79, F101 1.80, F100 1.81, F104 1.82, F102 1.83, N193 1.97"}, "bonds_that_tie_it_to_the_surface_Å": {"Al16": [1.79, 1.8, 1.81, 1.82, 1.83]}, "ligands'_bonds_to_metal_atoms_Å": ["NH₃: N193–Al16 1.97"], "rise_from_its_starting_place_Å": 0.2, "bader_charges_e": {"Al16": 2.64, "N193": -1.31, "sum over the ligands": 0.05}, "gap_eV": {"r²SCAN+rVV10": 6.74, "HSE06-D3(BJ)": 8.17}, "band_edges_from_the_vacuum_eV": {"r²SCAN+rVV10": {"highest_filled": -9.59, "lowest_empty": -2.85}, "HSE06-D3(BJ)": {"highest_filled": -10.77, "lowest_empty": -2.6}}, "dipole_e_Å": 0.61, "positions_Å": "Al16 10.99 3.82 14.73; F100 12.73 4.12 14.33; F101 10.76 5.58 15.04; F102 10.59 4.13 12.97; F103 9.25 3.51 15.02; F104 11.23 2.07 14.34; N193 11.36 3.53 16.64; H194 10.76 4.12 17.22; H195 12.33 3.75 16.89; H196 11.16 2.56 16.90"}, {"state": "NH₃", "formula": "NH₃", "bader_charges_e": {"N1": -1.05}}, {"state": "the surface without its Al atom and 3 F", "formula": "Al₄₇F₁₄₁", "other_starts_relaxed_by_dft_lie_higher_by_eV": [0.11, 0.18, 0.31], "bonded_neighbours_Å": {"F100": "Al14 1.70", "F101": "Al17 1.64", "Al35": "F176 1.64, F146 1.74, F91 1.78, F103 1.85, F141 1.87", "Al15": "F174 1.64, F98 1.77, F97 1.80, F99 1.82, F137 1.84", "Al17": "F101 1.64, F60 1.76, F114 1.81, F64 1.83, F102 1.83", "Al44": "F179 1.64, F171 1.72, F166 1.77, F167 1.85, F172 1.88", "F99": "Al43 1.78, Al15 1.82", "Al43": "F170 1.73, F168 1.75, F172 1.76, F169 1.77, F99 1.78"}, "gap_eV": {"r²SCAN+rVV10": 6.02, "HSE06-D3(BJ)": 7.42}, "dipole_e_Å": 0.46, "positions_Å": "Al15 11.12 7.30 14.75; Al17 10.87 0.34 14.80; Al35 7.53 3.87 14.70; Al43 14.56 7.33 14.50; Al44 14.53 3.80 14.86; F99 12.89 7.02 15.03; F100 10.51 4.28 12.85; F101 11.01 1.89 15.33"}, {"state": "AlF₃(NH₃)", "formula": "AlNH₃F₃", "bonded_neighbours_Å": {"Al1": "F2 1.65, F4 1.65, F3 1.65, N5 1.99"}, "bader_charges_e": {"Al1": 2.6, "F2": -0.89, "F3": -0.89, "F4": -0.89, "N5": -1.23}, "homo_lumo_gap_eV": {"r²SCAN+rVV10": 7.77, "HSE06-D3(BJ)": 8.59}, "positions_Å": "Al1 8.15 7.11 8.16; F2 9.35 6.44 7.25; F3 6.66 6.39 8.08; F4 8.59 7.71 9.64; N5 7.81 8.79 7.16; H6 8.42 8.87 6.35; H7 7.97 9.61 7.75; H8 6.85 8.83 6.83"}, {"state": "AlF₃", "formula": "AlF₃", "bonded_neighbours_Å": {"Al1": "F4 1.63, F3 1.63, F2 1.63"}, "bader_charges_e": {"Al1": 2.6, "F4": -0.87}}, {"state": "the surface without its Al atom and 3 F, with its other metal atoms free to change sites", "formula": "Al₄₇F₁₄₁", "other_starts_relaxed_by_dft_lie_higher_by_eV": [0.34, 0.46, 0.76, 0.89], "bonded_neighbours_Å": {"Al44": "F101 1.77, F100 1.78, F99 1.81, F91 1.90, F102 1.93, F142 1.97", "F102": "Al17 1.89, Al44 1.93", "F99": "Al44 1.81, Al15 1.90", "F100": "Al44 1.78, Al14 1.80", "F101": "Al44 1.77, Al35 1.84", "Al35": "F177 1.63, F175 1.81, F104 1.82, F178 1.83, F101 1.84", "Al16": "F136 1.76, F149 1.78, F105 1.80, F178 1.82, F104 1.82, F103 1.83", "Al33": "F171 1.63, F148 1.77, F147 1.80, F172 1.81, F166 1.89"}, "gap_eV": {"r²SCAN+rVV10": 6.68, "HSE06-D3(BJ)": 8.1}, "dipole_e_Å": 0.27}]}, "run_times": ["r²SCAN+rVV10 relaxation in our DFT code, with the learned potential PET-MAD choosing the steps, 12 runs (188 to 196 atoms): 57 to 247 s each on 16 vCPUs (AMD EPYC, AMD EPYC 9755, Intel Xeon 6975P-C).", "r²SCAN+rVV10 single point in our DFT code, with a search for lower electronic states, 12 runs (188 to 196 atoms): 75 to 232 s each on 16 vCPUs (AMD EPYC, AMD EPYC 9755, Intel Xeon 6975P-C).", "search for low forms with the learned potential PET-MAD and D3(BJ), 3 runs (188 to 196 atoms): 1,586 to 7,490 s each on 16 vCPUs (AMD EPYC, Intel Xeon).", "search for low forms with the learned potential PET-MAD and D3(BJ), 3 runs (188 to 192 atoms): 2,976 to 3,801 s each on 32 vCPUs (AMD EPYC).", "rev-vdW-DF2 single point in our DFT code, with a search for lower electronic states, 4 runs (188 to 196 atoms): 57 to 162 s each on 16 vCPUs (AMD EPYC, AMD EPYC 9755).", "RPBE single point in our DFT code, with a search for lower electronic states, 4 runs (188 to 196 atoms): 40 to 109 s each on 16 vCPUs (AMD EPYC, AMD EPYC 9755).", "HSE06-D3(BJ) single point in our DFT code, with a search for lower electronic states, 3 runs (188 to 196 atoms): 16 to 24 s each on one H200.", "ωB97M-V single point in our DFT code, with a search for lower electronic states, 2 runs (188 to 192 atoms): 45 to 52 s each on one H200.", "ωB97M-V single point in our DFT code, with a search for lower electronic states, 2 runs (188 to 196 atoms): 46 to 52 s each on one H100.", "search for a molecule's low forms with the learned potential OrbMol-v2, 3 runs (4 to 8 atoms): 14 to 21 s each on 8 vCPUs (AMD EPYC, Intel Xeon).", "r²SCAN+rVV10 relaxation of a molecule in our DFT code, with the learned potential OrbMol-v2 choosing the steps, 3 runs (4 to 8 atoms): 13 to 26 s each on 16 vCPUs (AMD EPYC).", "r²SCAN+rVV10 single point of a molecule in our DFT code, with a search for lower electronic states, 3 runs (4 to 8 atoms): 29 to 36 s each on 8 vCPUs (AMD EPYC).", "rev-vdW-DF2 single point of a molecule in our DFT code, with a search for lower electronic states, 3 runs (4 to 8 atoms): 18 to 36 s each on 8 vCPUs (AMD EPYC).", "RPBE single point of a molecule in our DFT code, with a search for lower electronic states, 3 runs (4 to 8 atoms): 10 to 14 s each on 8 vCPUs (AMD EPYC).", "HSE06-D3(BJ) single point of a molecule in our DFT code, with a search for lower electronic states, 3 runs (4 to 8 atoms): 20 to 43 s each on 8 vCPUs (AMD EPYC).", "ωB97M-V single point of a molecule in our DFT code, with a search for lower electronic states, 3 runs (4 to 8 atoms): 63 to 83 s each on 8 vCPUs (AMD EPYC).", "HSE06-D3(BJ) single point in our DFT code, with a search for lower electronic states (188 atoms): 29 s on one H100.", "r²SCAN+rVV10 single point of the bulk crystal in our DFT code, with a search for lower electronic states (8 atoms): 4 s on 16 vCPUs (AMD EPYC).", "rev-vdW-DF2 single point of the bulk crystal in our DFT code, with a search for lower electronic states (8 atoms): 4 s on 16 vCPUs (AMD EPYC).", "RPBE single point of the bulk crystal in our DFT code, with a search for lower electronic states (8 atoms): 3 s on 16 vCPUs (AMD EPYC).", "HSE06-D3(BJ) single point of the bulk crystal in our DFT code, with a search for lower electronic states (8 atoms): 42 s on 16 vCPUs (AMD EPYC).", "ωB97M-V single point of the bulk crystal in our DFT code, with a search for lower electronic states (8 atoms): 23 s on one H200."]}